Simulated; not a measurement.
{"formula": "RbRa2Ni2F9", "space_group": "R3m", "property": "lattice thermal conductivity", "of": {"temperature_K": 600}, "method": {"name": "the phonons' Boltzmann equation with three-phonon, four-phonon and isotope scattering but none by spins, and wave-like tunnelling between branches, on forces from r²SCAN+U", "program": "The DFT code, phono3py 4.13 and FourPhonon 1.3, with our own scripts for the force constants", "known_error": "In our tests near 300 K, some in PBEsol, crystals that were too anharmonic for this method or had imaginary modes came out at 0.3 to 4 times the measured value."}, "notes": ["The crystal is taken as perfectly ordered, and any mixing of its elements on one kind of site, as in a solid solution, would usually lower the conductivity, and greatly if their masses differ widely.", "The forces are those of the ferrimagnetic state that was calculated, at 0 K. Heat that the spins carry is left out, and so is their scattering of phonons. That scattering would lower the lattice's part, above all where the spins are disordered. In our test at 300 K, MnF₂, MnO and MnTe, and NiO and Fe₂O₃ with a U, came out at 0.7 to 1.4 times their measured conductivities, but Cr₂O₃ at 3.4 times.", "An element's sites are numbered in the order in which the structure lists them.", "Ra is taken as one isotope, and the defects that radioactive decay leaves in a real crystal, which lower its conductivity, are left out.", "Wavevectors q are in the reciprocal axes of the conventional cell.", "The vibrations are calculated without spin–orbit coupling, which can shift them with such heavy atoms.", "The remaining notes are on the crystal's structure and ground state.", "Nearly all the compounds of Ra from which the hull is built are copies of like elements' compounds, so a missing competing phase is likelier than usual.", "In our tests on five chlorides and bromides, the gap in r²SCAN with a U was up to 1.5 eV too narrow. We have tested no fluoride, whose gap may be several eV too narrow.", "r²SCAN+U can choose the wrong magnetic order, or give one to a crystal that really has none."], "caution": "Some of these results are doubtful; see the notes after them.", "structure": {"cell": {"a": 5.854, "c": 21.418}, "sites": [["Rb", "3a", 0, 0, 0], ["Ra", "3a", 0, 0, 0.2149], ["Ra", "3a", 0, 0, 0.4207], ["Ni", "3a", 0, 0, 0.6057], ["Ni", "3a", 0, 0, 0.8244], ["F", "9b", 0.1633, 0.8367, 0.5456], ["F", "9b", 0.1661, 0.8339, 0.3183], ["F", "9b", 0.1655, 0.8345, 0.7771]], "relaxed_in": "r²SCAN+U (U = 2.4 eV on Ni)", "starting_structure": "a guess, made by putting other elements into another crystal's structure, with its cell estimated from like compounds, by learned potentials and a fit to DFT's volumes"}, "values": {"conductivity_W_per_m_K": null}, "ground_state": {"method": "r²SCAN+U", "program": "dft", "energy_above_hull_meV_per_atom": 0, "magnetic_order": "ferrimagnetic"}, "notes_on_the_results": {"notes": ["The conductivity isn't settled, since in displacements as large as thermal motion's at 600 K the cubic forces are 32.8% of the harmonic ones, and we trust force constants of the lattice at rest only up to 30%. The fitted force constants give no imaginary phonon.", "Its phonons' widths are on average 10.7% of their frequencies, where we trust this perturbation theory only up to 8%. Without four-phonon scattering, whose calculated rates are unsure once they are so high, the mean width would be 7.1%. The solution itself came to 0.85 W/(m K), as a mean over directions. That and the figures below may be far off, and count as no values. In our tests, crystals that were too anharmonic mostly came out at 0.4 to 0.9 times their measured conductivities, but CuI at 4 times. The force constants were fitted to the forces in 100 randomly displaced supercells, with Born charges found by perturbation theory with PBEsol+U, on the crystal as relaxed in that, with a U of 6.2 eV on Ni.", "By direction, the solution came to 0.91 W/(m K) in the plane of a and b, and 0.73 along c.", "The heat capacity is 2.66 MJ/(m³ K). In displacements as large as classical thermal motion's, the cubic forces are 33% of the harmonic ones. The strongest bonds set that figure, which says little of a loosely held atom. Over all the modes, most of which carry little heat, the phonons' widths are on average 10.7% of their frequencies, and would be 7.1% without four-phonon scattering. Four-phonon collisions make 15% of the scattering of those that carry the heat.", "Half of the heat is carried by phonons below 36 cm⁻¹, and nine tenths below 163, in a spectrum that reaches 484. Half is carried by free paths of over 8.4 nm, in modes that hold 0.44% of the heat capacity. Half is carried by phonons that are faster than 2.1 km/s, and half by those that live longer than 3.8 ps. These medians follow whichever modes still carry the heat, so more scattering can raise them.", "By frequency, in steps of 50 cm⁻¹ from zero, the shares of the heat are 71, 13, 5, 3, 3 and 2%, with 4% above 300. By branch, counted from the lowest at each wavevector, the first 6 carry 26, 26, 27, 2, 2 and 1%, and the other 36 together 17%.", "These are the 8 modes with the largest shares of the heat on this mesh of 729 wavevectors, each with its number of equivalent wavevectors, its frequency, speed and lifetime, and their joint share: branch 3 at q = (1/9, 0, 0), ×6, 31 cm⁻¹, 4.0 km/s, 6.6 ps, 7.0%; branch 1 at q = (1/9, 0, 0), ×6, 16 cm⁻¹, 2.3 km/s, 14 ps, 4.7%; branch 3 at q = (0, 1/9, 1/3), ×6, 37 cm⁻¹, 3.9 km/s, 5.4 ps, 4.3%; branch 2 at q = (1/9, 0, 0), ×6, 17 cm⁻¹, 2.2 km/s, 12 ps, 4.2%; branch 3 at q = (1/9, 0, 1/3), ×6, 36 cm⁻¹, 3.8 km/s, 4.9 ps, 3.6%; branch 3 at q = (0, 0, 1/3), ×2, 19 cm⁻¹, 3.7 km/s, 16 ps, 3.3%; branch 1 at q = (1/9, 0, 1/3), ×6, 19 cm⁻¹, 2.1 km/s, 10 ps, 2.4%; branch 2 at q = (1/9, 0, 1/3), ×6, 21 cm⁻¹, 2.3 km/s, 8.8 ps, 2.4%. The modes nearest Γ also stand for the longer waves that the mesh misses, so their shares, and those of the lowest frequencies, depend on the mesh. The four-phonon rates are sampled at random, so the lifetime and share of a mode that is scattered mostly that way can be far off.", "It would be 12% higher without four-phonon scattering, the same with one isotope of each element, and the same by relaxation times, which treat every collision as resisting the flow. Tunnelling between modes gives 43% of it, or 0.36 W/(m K), which is left out of the shares of the heat above. Our own correction for the longest sound waves, which phono3py's mesh samples poorly, gives 9% of the conductivity. In grains of 100 nm, whose walls scatter every phonon, it is 0.79 W/(m K), or 93% as much. That includes 0.36 W/(m K) of tunnelling, which was calculated again with the walls' scattering added to the modes' widths. Of the heat in those grains, tunnelling aside, half is carried below 37 cm⁻¹ and nine tenths below 193, and the lowest three branches carry 76%. With tunnelling, the conductivity within such a grain is 0.85 W/(m K) along a, 0.85 along b and 0.66 along c. Tunnelling isn't calculated again for the mean values without four-phonon scattering and with one isotope of each element, but is held at 0.36 W/(m K).", "By the fitted force constants, the lowest optical mode at Γ is 70 cm⁻¹, moving the atoms mostly perpendicular to c, with 92% of its kinetic energy on Ra (61% on Ra2 and 31% on Ra1); and the lowest mode of the waves that double the cell, at q = (0, 0, 3/2), is 43 cm⁻¹, moving the atoms mostly perpendicular to c, with 63% of its kinetic energy on Ra (54% on Ra1), 21% on F (11% on F1) and 14% on Ni. A mode can be low because its atoms are heavy, so these shares needn't show which atom is held most loosely.", "At 600 K its phonons are strongly damped. Heat then also shifts their frequencies, which is left out, and can change the value by a third or more.", "A separate calculation of its harmonic spectrum, by frozen waves, found no imaginary mode at its own wavevectors.", "The remaining notes are on the crystal's structure and ground state.", "Its opposed Ni moments are equal, as in an antiferromagnet, and it counts as ferrimagnetic only because no symmetry relates their sites."]}, "run_times": {"this_property": ["Drawing of randomly displaced supercells: 1 s on 4 vCPUs (AMD EPYC).", "r²SCAN+U single point, 104 runs (spin-polarised): from 30 s (42 atoms, 2×2×2 k-mesh) to 7.3 min (70 atoms, 6 k-points) on 16 vCPUs, summing to 3.0 h.", "PBEsol+U single point, 2 runs (14 atoms, spin-polarised): 28 s (196 k-points) and 31 s (50 k-points) on 4 vCPUs.", "PBEsol+U relaxation (14 atoms, 50 k-points, spin-polarised, 8 steps): 63 s on 4 vCPUs (AMD EPYC).", "PBEsol+U single point with band energies (14 atoms, 196 k-points, bands at 49 k-points, spin-polarised): 51 s on 16 vCPUs (Intel Xeon).", "PBEsol+U single point with band energies, 2 runs (14 atoms, 196 k-points, spin-polarised): 35 s (bands at 11 k-points) and 2.2 min (bands at 28 k-points) on 4 vCPUs.", "PBEsol+U DFPT permittivity and Born charges with their ground state (14 atoms, 50 k-points, 72-point k-mesh for the field's response in a reduced basis, spin-polarised): 96 s on 16 vCPUs (AMD EPYC).", "phono3py and FourPhonon, phonon Boltzmann transport with three-phonon scattering and randomly sampled four-phonon processes, after a fit of force constants to given forces (14 atoms, 729 three-phonon q-points): 5.5 min on 16 vCPUs (AMD EPYC).", "Together these used 50 vCPU-hours."]}}